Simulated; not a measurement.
{"formula": "V5Fe6Zn", "space_group": "Immm", "property": "relaxed structure and formation energy", "method": {"name": "r²SCAN", "program": "dft", "known_error": "On magnetic metals in our tests, it missed measured formation enthalpies by 0.08 eV per atom and volumes by 2% on average. Its competing phases and elements may have used any of our builds. Put on one zero, their energies agreed within 0.13 meV per atom in nine of ten, but about one magnetic run in fifty ended in another state."}, "notes": ["A learned potential took the relaxation's first steps, and DFT finished it. No distortion of lower symmetry was looked for, except any that an order of spins or orbitals brings, so the crystal may be unstable against one.", "The hull is built from a list of measured and predicted phases of these elements, in the same method. Most of those were relaxed by a learned potential and then loosely by DFT, which in a few left the potential's cell as it was.", "In our tests the cohesive energies of 22 transition metals missed by 0.4 eV per atom on average, and a compound carries its elements' errors in proportion.", "The states at the Fermi level are averaged over about 0.1 eV.", "A label such as V1 counts that element's sites, in the structure's order.", "The formation energy is relative to bcc V, ferromagnetic bcc Fe and hcp Zn.", "Our list of phases has no other structure of this formula, so none was compared.", "r²SCAN puts the magnetic metals Cr, Fe and Co too low in energy beside many of their compounds, so one that has been made can seem unstable, most of all where that element is among its competing phases. In our tests, the formation energies of CoSb, Co₂P, Zr₂Co, HfCo₂, FeGe, FeSi and Cr₃Si lay about 0.1 to 0.2 eV per atom above measured ones, but those of Pt's alloys with Cr or Fe (CrPt₃, FePt, FePt₃ and Fe₃Pt) lay about as far below.", "r²SCAN can give a metal moments that are too large, or that the real one lacks, and can choose the wrong order."], "values": {"formation_energy_eV_per_atom": -0.035, "energy_above_hull_meV_per_atom": 83, "cohesive_energy_eV_per_atom": 4.44, "band_gap_eV": 0.0, "states_at_fermi_level_per_eV_per_atom": 0.88, "unenhanced_sommerfeld_coefficient_mJ_per_K2_per_mol_of_atoms": 2.08, "density_g_per_cm3": 7.15, "volume_Å3_per_atom": 12.68, "magnetic_order": "ferrimagnetic", "kind_of_order_is_decided_in_this_method": true, "net_moment_μB_per_formula_unit": 6.28, "dimensions_of_bonding": 3, "is_polar": false, "nearest_neighbours_Å": {"V–Fe": 2.5, "Fe–Zn": 2.58}, "neighbours": {"V1": "8 Fe (4 at 2.50 and 4 at 2.56 Å), 2 Zn at 2.94 Å and 4 V at 2.95 Å", "V2": "8 Fe (2 at 2.53 and 6 at 2.56 Å), 2 Zn at 2.89 Å and 4 V (2 at 2.95 and 2 at 2.97 Å)", "V3": "8 Fe (2 at 2.51, 2 at 2.52 and 4 at 2.53 Å) and 6 V (4 at 2.95 and 2 at 2.97 Å)", "Fe1": "6 V (2 at 2.50, 2 at 2.52 and 2 at 2.53 Å), 2 Zn at 2.58 Å and 5 Fe (1 at 2.80 and 4 at 2.96 Å)", "Fe2": "7 V (1 at 2.51, 2 at 2.53 and 4 at 2.56 Å), 1 Zn at 2.59 Å and 6 Fe at 2.88 to 2.99 Å", "Zn": "8 Fe (4 at 2.58 and 4 at 2.59 Å) and 6 V (4 at 2.89 and 2 at 2.94 Å)"}, "lowest_mixture_of_other_formulas": [{"formula": "VFe2", "space_group": "I4/mmm", "share_of_atoms": 0.675, "formation_energy_eV_per_atom": -0.127, "structure_is_by_analogy": true}, {"formula": "V3Fe", "space_group": "P4/mmm", "share_of_atoms": 0.2, "formation_energy_eV_per_atom": -0.085, "structure_is_by_analogy": true}, {"formula": "VZn2", "space_group": "I4/mmm", "share_of_atoms": 0.125, "formation_energy_eV_per_atom": -0.12, "structure_is_from": "Alexandria"}], "energy_above_that_mixture_meV_per_atom": 83}, "structure": {"cell": {"a": 4.149, "b": 5.888, "c": 12.461}, "sites": [["V", "2a", 0, 0, 0], ["V", "4i", 0, 0, 0.3388], ["V", "4j", 0.5, 0, 0.1682], ["Fe", "4h", 0, 0.2618, 0.5], ["Fe", "8l", 0, 0.2461, 0.1696], ["Zn", "2d", 0.5, 0, 0.5]], "relaxed_in": "r²SCAN", "before_relaxation": {"source": "a calculated one from the Alexandria database", "space_group": "Immm", "cell": {"a": 4.053, "b": 5.749, "c": 12.115}, "sites": [["V", "2a", 0, 0, 0], ["V", "4i", 0, 0, 0.3374], ["V", "4j", 0.5, 0, 0.1667], ["Fe", "4h", 0, 0.2598, 0.5], ["Fe", "8l", 0, 0.2449, 0.1711], ["Zn", "2d", 0.5, 0, 0.5]]}}, "run_times": {"relaxation_and_ground_state": ["The learned potential PET-OMat, first guess at the structure, which DFT may not use (12 atoms): 8 s on 4 vCPUs (AMD EPYC).", "r²SCAN single point, 2 runs (12 atoms, spin-polarised): 35 s (64 k-points) and 57 s (192 k-points, light settings) on 4 vCPUs (AMD EPYC).", "r²SCAN relaxation, 2 runs (12 atoms, 243 k-points, spin-polarised): 23 s (7 steps) and 42 s (11 steps) on 16 vCPUs (AMD EPYC).", "r²SCAN single point, 33 runs (12 atoms, 192 k-points, light settings): from 11 s to 39 s (spin-polarised) on 4 vCPUs (AMD EPYC), summing to 15 min.", "r²SCAN single point, 47 runs (spin-polarised): from 11 s (12 atoms, 192 k-points, light settings) to 24 s (12 atoms, 576 k-points) on 16 vCPUs, summing to 13 min.", "r²SCAN single point with band energies (12 atoms, 560 k-points, bands at 249 k-points, spin-polarised): 35 s on 16 vCPUs (AMD EPYC).", "Together these used 5.2 vCPU-hours."]}}